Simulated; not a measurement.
{"formula": "AgGaTeSe", "space_group": "Cc", "property": "orbital make-up of the electronic states", "method": {"name": "r²SCAN+rVV10, with Löwdin's projections of the states", "program": "our DFT code", "known_error": "In our tests on 61 crystals, our DFT code and VASP agreed within 0.05 eV on a centre and 1 point on a share nine times in ten, but another choice of orbitals often changes a share by 10 to 60% of itself, and typically moves a centre by 0.1 eV, or by 0.3 for an early metal's d and 0.7 for a metal's p."}, "notes": ["Our DFT code projects the states on free atoms' orbitals, made orthogonal by Löwdin's method, and our own script averages over energy, so counts and shares are approximate.", "A shell's centre is the mean energy of the middle 80% of its filled states, over all its element's atoms, and its marks are the means around their 10% and 90% points. Its count includes its share of the bonds, so a formally empty shell has one too.", "Energies are from the valence-band top, and states are counted down to −12 eV, or −17 for Ga 4s, Ga 4p, Te 5s, Te 5p and Se 4p. A shell may have gaps between its marks, so its centre is a mean and needn't be a level. Weight in a distant band can pull a mark far out, and the centre too.", "The shares of the highest filled and the lowest empty state are means over any states that are degenerate with them. Those within 0.3 eV can differ, since a flatter band nearby can outweigh that state.", "The rest of the states lies in shells that aren't named, such as most elements' outer s, or in no orbital, as between the atoms. At the lowest empty state it is so large that the named shells are a poor description. Most metals' empty p shells aren't projected on, so their neighbours' counts and shares take in part of that weight.", "These states are calculated without spin–orbit coupling, which would split Se 4p and Te 5p.", "The remaining notes are on the crystal's structure and ground state.", "r²SCAN+rVV10 puts Cu's and Ag's filled d levels too high, so such a compound's gap is typically 0.6 to 1.1 eV too narrow, and can close."], "caution": "Some of these results are doubtful; see the notes after them.", "values": {"filled_shells": {"Ag 4d": {"electrons_per_atom": 9.9, "centre_eV": -3.68, "lower_mark_eV": -4.5, "upper_mark_eV": -1.9}, "Ga 4s": {"electrons_per_atom": 1.1, "centre_eV": -7.41, "lower_mark_eV": -13.0, "upper_mark_eV": -4.1}, "Ga 4p": {"electrons_per_atom": 1.8, "centre_eV": null, "lower_mark_eV": null, "upper_mark_eV": -1.8}, "Te 5s": {"electrons_per_atom": 1.7, "centre_eV": -11.29, "lower_mark_eV": -11.8, "upper_mark_eV": -7.0}, "Te 5p": {"electrons_per_atom": 4.4, "centre_eV": -2.65, "lower_mark_eV": -5.5, "upper_mark_eV": -0.6}, "Se 4p": {"electrons_per_atom": 4.6, "centre_eV": -3.25, "lower_mark_eV": -6.0, "upper_mark_eV": -1.0}}, "shares_within_0.3_eV_of_the_valence_band_top_percent": {"Te 5p": 47, "Se 4p": 29, "Ag 4d": 18, "Ga 4p": 2, "the rest": 3}, "shares_within_0.3_eV_of_the_conduction_band_bottom_percent": {"Ga 4s": 28, "Te 5p": 12, "Te 5s": 11, "Se 4p": 9, "Ag 4d": 1, "Ga 4p": 1, "the rest": 38}, "shares_of_the_highest_filled_state_percent": {"Te 5p": 45, "Se 4p": 34, "Ag 4d": 18, "Ga 4p": 1, "the rest": 2}, "shares_of_the_lowest_empty_state_percent": {"Ga 4s": 30, "Te 5s": 13, "Te 5p": 7, "Se 4p": 5, "Ga 4p": 1, "the rest": 45}}, "structure": {"cell": {"a": 8.705, "b": 8.712, "c": 7.11, "beta": 126.14}, "sites": [["Ag", "4a", 0, 0.1362, 0], ["Ga", "4a", 0.0219, 0.3845, 0.4986], ["Te", "4a", 0.1508, 0.1346, 0.7493], ["Se", "4a", 0.1265, 0.3905, 0.2487]], "relaxed_in": "r²SCAN+rVV10", "starting_structure": "a calculated one from the Open Quantum Materials Database"}, "ground_state": {"method": "r²SCAN+rVV10", "program": "our DFT code", "energy_above_hull_meV_per_atom": 12, "magnetic_order": "none"}, "notes_on_the_results": {"notes": ["Part of Ga 4p lies far down, among the s bands, which pull its lower mark down to −12.8 eV, and can pull its centre too, which comes out at −5.38 eV, so neither is given as a value.", "At the conduction-band bottom the band is so light that few k-points lie near it, so the shares within 0.3 eV of it may be off by 10 points."]}, "run_times": {"this_property": ["Our DFT code, r²SCAN+rVV10 single point with density of states (8 atoms, 180 k-points, 10×10×10 k-mesh for the density of states): 27 s on 16 vCPUs (AMD EPYC)."]}}